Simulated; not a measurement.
{"formula": "ScZrPdAu", "space_group": "F-43m", "property": "Mössbauer parameters", "of": {"nucleus": "197Au"}, "method": {"name": "r²SCAN", "program": "dft", "known_error": "In our tests on ten salts, and no alloy, its splittings missed the measured ones by 0.4 mm/s on average, and by as much where they were small."}, "notes": ["The parameters are for atoms at rest. They are calculated with harder PAW data than usual. Velocities are for the γ ray of 77.3 keV.", "The line was fitted to shifts from −1.47 to +2.45 mm/s, so one outside that range may be further off.", "The values leave out spin–orbit coupling."], "values": {"sites": {"Au": {"isomer_shift_mm_per_s": null, "quadrupole_splitting_mm_per_s": 0}}}, "structure": {"cell": {"a": 6.724}, "sites": [["Sc", "4a", 0, 0, 0], ["Zr", "4b", 0.5, 0.5, 0.5], ["Pd", "4c", 0.25, 0.25, 0.25], ["Au", "4d", 0.75, 0.75, 0.75]], "relaxed_in": "r²SCAN", "starting_structure": "a calculated one from the Alexandria database"}, "ground_state": {"method": "r²SCAN", "program": "dft", "energy_above_hull_meV_per_atom": 79, "magnetic_order": "none"}, "notes_on_the_results": {"notes": ["At Au the isomer shift comes out as +5.99 mm/s.", "By Löwdin's projections, Au's d orbitals hold 9.54 electrons. These counts move charge from anions to cations, so they compare only between sites with like neighbours, and to about 0.03 electron.", "The isomer shift is against a source in Pt, from the density at the nucleus by a straight line that is fitted to the measured shifts of 12 sites. It misses those by nearly a fifth of their range, so the shift isn't given as a value."]}, "run_times": {"this_property": ["r²SCAN single point with electric field gradients, 2 runs (4 atoms, 800 eV cutoff): 54 s (17×17×17 k-mesh) and 2.2 min (24×24×24 k-mesh) on 4 vCPUs (Intel Xeon).", "r²SCAN single point (4 atoms, 14×14×14 k-mesh): 17 s on 4 vCPUs (Intel Xeon).", "Together these used 13 vCPU-minutes."]}}